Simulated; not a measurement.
{"formula": "Ag2AuSbTe4", "space_group": "P2/m", "property": "orbital make-up of the electronic states", "method": {"name": "r²SCAN+rVV10, with Löwdin's projections of the states", "program": "our DFT code", "known_error": "In our tests on 61 crystals, our DFT code and VASP agreed within 0.05 eV on a centre and 1 point on a share nine times in ten, but another choice of orbitals often changes a share by 10 to 60% of itself, and typically moves a centre by 0.1 eV, or by 0.3 for an early metal's d and 0.7 for a metal's p."}, "notes": ["Our DFT code projects the states on free atoms' orbitals, made orthogonal by Löwdin's method, and our own script averages over energy, so counts and shares are approximate.", "A shell's centre is the mean energy of the middle 80% of its filled states, over all its element's atoms, and its marks are the means around their 10% and 90% points. Its count includes its share of the bonds, so a formally empty shell has one too.", "Energies are from the Fermi level, and states are counted down to −12 eV, or −17 for Sb 5s, Sb 5p, Te 5s and Te 5p. A shell may have gaps between its marks, so its centre is a mean and needn't be a level. Weight in a distant band can pull a mark far out, and the centre too.", "Densities of states are of both spins, and are converged to about 5%, except beside narrow peaks and in dips. Those at the Fermi level are averaged over about 0.1 eV, so beside a steep edge they take in its tail.", "The rest of the states lies in shells that aren't named, such as most elements' outer s, or in no orbital, as between the atoms. Most metals' empty p shells aren't projected on, so their neighbours' counts and shares take in part of that weight.", "These states are calculated without spin–orbit coupling, which would split Au 5d, Sb 5p and Te 5p."], "structure": {"cell": {"a": 7.257, "b": 4.191, "c": 7.364, "beta": 109.98}, "sites": [["Ag", "1a", 0, 0, 0], ["Ag", "1e", 0.5, 0.5, 0], ["Au", "1f", 0, 0.5, 0.5], ["Sb", "1g", 0.5, 0, 0.5], ["Te", "2m", 0.2732, 0, 0.7803], ["Te", "2n", 0.2114, 0.5, 0.2668]], "relaxed_in": "r²SCAN+rVV10", "starting_structure": "a calculated one from the Alexandria database"}, "values": {"filled_shells": {"Ag 4d": {"electrons_per_atom": 9.8, "centre_eV": -4.62, "lower_mark_eV": -5.5, "upper_mark_eV": -3.4}, "Au 5d": {"electrons_per_atom": 9.7, "centre_eV": -4.23, "lower_mark_eV": -5.5, "upper_mark_eV": -2.7}, "Sb 5s": {"electrons_per_atom": 1.9, "centre_eV": -9.17, "lower_mark_eV": -12.8, "upper_mark_eV": -2.5}, "Sb 5p": {"electrons_per_atom": 2.8, "centre_eV": null, "lower_mark_eV": null, "upper_mark_eV": -1.5}, "Te 5s": {"electrons_per_atom": 1.9, "centre_eV": -11.58, "lower_mark_eV": -12.6, "upper_mark_eV": -6.7}, "Te 5p": {"electrons_per_atom": 4.4, "centre_eV": -3.18, "lower_mark_eV": -5.9, "upper_mark_eV": -0.8}}, "states_at_the_fermi_level_per_eV_per_atom": 0.35, "mean_states_per_eV_per_atom_in_ranges_from_the_fermi_level": {"−1.5 to 0 eV": 0.5, "−0.3 to 0 eV": 0.32, "0 to 0.3 eV": 0.35, "0 to 1.5 eV": 0.32}, "shares_at_the_fermi_level_percent": {"Te 5p": 69, "Ag 4d": 7, "Au 5d": 6, "Sb 5p": 4, "Sb 5s": 4, "Te 5s": 2, "the rest": 8}, "states_at_the_fermi_level_per_eV_per_atom_of_its_element": {"Ag 4d": 0.097, "Au 5d": 0.17, "Sb 5s": 0.11, "Sb 5p": 0.11, "Te 5s": 0.011, "Te 5p": 0.48}}, "ground_state": {"method": "r²SCAN+rVV10", "program": "our DFT code", "energy_above_hull_meV_per_atom": 37, "magnetic_order": "none"}, "notes_on_the_results": {"notes": ["Part of Sb 5p lies far down, among the s bands, which pull its lower mark down to −9.8 eV, and can pull its centre too, which comes out at −4.11 eV, so neither is given as a value.", "Within 1.5 eV of the Fermi level the density of states, per eV and atom and averaged over about 0.1 eV, is highest (0.70) at −1.40 eV. Within 1.5 eV of the Fermi level it is lowest (0.20) at +0.90 eV."]}, "run_times": {"this_property": ["Our DFT code, r²SCAN+rVV10 single point with density of states (8 atoms, 225 k-points, 1,600-point k-mesh for the density of states): 37 s on 16 vCPUs (AMD EPYC)."]}}